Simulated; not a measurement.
{"formula": "Sc3ZrPt4", "space_group": "I4/mmm", "property": "optical response and colour of a metal", "method": {"name": "r²SCAN", "program": "dft", "known_error": "In our tests on 21 metals, its reflectance near 633 nm missed the measured one by 4 percentage points in the median, but by 19 to 28 in copper, TiN and AuAl₂, and in an earlier test by 38 in VN."}, "notes": ["The spectrum is that of independent particles, without local fields or spin–orbit coupling. The free electrons' damping isn't calculated, but taken as 0.1 eV. The transitions between bands are smeared by 0.1 eV, and their lifetimes, which would smooth peaks and dips, are left out.", "A reflectance is a flat surface's at normal incidence, and the colour is that of its mirror reflection in daylight. They and ε are means over polarisations. The film is free-standing and has that mean ε, and the sunlight is AM1.5G. The sphere is far smaller than the wavelength, and a value for a range is a mean over photon energy. The dip is the lowest clear local minimum from 390 to 750 nm, and its place is only rough.", "The lowest plasmon is taken as the first energy at which ε₁ rises through zero with an ε₂ under 2, or under 5 if that zero is sharp. The strongest peak of energy loss can lie far higher."], "structure": {"cell": {"a": 4.677, "c": 13.18}, "sites": [["Sc", "2a", 0, 0, 0], ["Sc", "4e", 0, 0, 0.2486], ["Zr", "2b", 0, 0, 0.5], ["Pt", "8g", 0, 0.5, 0.1239]], "relaxed_in": "r²SCAN", "starting_structure": "a calculated one from the Alexandria database"}, "values": {"unscreened_plasma_energy_of_free_electrons_eV": 6.34, "least_unscreened_plasma_energy_over_polarisations_eV": 6.08, "polarisation_of_plasmon_and_onset": "none, as they are those of the mean ε", "lowest_plasmon_eV": 2.58, "interband_onset_eV": null, "width_of_clear_window_above_plasmon_eV": 0.0, "reflectance_percent": {"450 nm": 15, "550 nm": 55, "633 nm": 60, "650 nm": 62}, "permittivity_at_633_nm": {"ε1": -6.3, "ε2": 8.1}, "dip_in_reflectance": {"wavelength_nm": 450, "reflectance_percent": 15}, "interband_ε2": {"0.5 eV": 29, "0.75 eV": 12, "1 eV": 9.5, "1.25 eV": 13, "1.5 eV": 11, "2 eV": 7.5, "3 eV": 3.0, "5 eV": 18}, "plasmonic_quality_−ε1/ε2_at_633_nm": 0.77, "colour_CIELAB": {"L*": 78, "a*": -6, "b*": 46, "C*": 46}, "sunlight_absorbed_by_an_opaque_piece_percent": 36, "daylight_through_a_10_nm_film_percent": 54, "width_of_hyperbolic_range_eV": 0.0, "absorption_of_a_small_sphere_in_water_um2_per_um3": {"400 to 700 nm": 30, "700 to 1350 nm": 5.7}, "mean_interband_ε2_from_800_to_2500_nm": 13}, "ground_state": {"method": "r²SCAN", "program": "dft", "energy_above_hull_meV_per_atom": 72, "magnetic_order": "none"}, "notes_on_the_results": {"notes": ["The free electrons' plasma energy is 6.34 eV (6.5 across c and 6.1 along c). With the transitions between bands, the lowest plasmon lies at 2.58 eV, where the mean ε₁ rises through zero and ε₂, with the free electrons' part, is 3.1. With such a loss a zero counts only if its width is under a fifth of its energy, and this one's width is 0.44 eV.", "Up to 8 eV, the mean ε₂ of the transitions between bands has local peaks of 13 at 1.3 eV and 21 at 4.8 eV. It is already over 1 at 0.3 eV, the lowest energy that is looked at, so no onset is given. It is over 1 at the plasmon, so no clear window, in which it would stay under 1, opens there.", "Between 0.5 and 5 eV, a small sphere of it in water absorbs with its most prominent peak at 2.42 eV, where its cross-section for each volume is 61 μm² per μm³ and ε is −2.4 + 3.9i. The sphere's plasmon needs ε₁ near −3.5 and a small ε₂."]}, "run_times": {"this_property": ["r²SCAN single point with independent-particle optics (8 atoms, 400 k-points, 200-point k-mesh for the optics, 145 bands, k·p interpolation between the k-points): 72 s on 4 vCPUs (AMD EPYC)."]}}